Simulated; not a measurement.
{"series": "Wet etching by HF, with 6 further water molecules: Si(OH)₃ bound to a bridging C", "what_changes": "the group that leaves", "about": "These values are gathered from the members' own records, and the series may have further members that aren't given here. A pair of members is compared in the methods that have both. The methods disagree on it if two put it in opposite orders, each by more than any stated margin, and it's otherwise too close to tell if one is within that margin. Signs are counted likewise. A percentage is null where the mean size is within the margin. Agreement between methods doesn't show that they're right.", "quantities": [{"quantity": "the free-energy barrier at 25 °C, in kJ/mol, as the largest rise from the separate reactants, their complex or an intermediate", "methods_and_checks": ["Each cluster is a free molecule, whose name gives the bond that breaks after a dash, or as atoms 1 and 2 of its SMILES, and one step's rate isn't a film's etch rate. The functionals' values are def2-TZVPD single points by PySCF 2.15.1, in SMD water unless another continuum is named, on B3LYP-D4's structures, which a learned potential proposed, and with B3LYP-D4's vibrations. Any CCSD(T) is Psi4 1.11's DLPNO, with MP2's correction to the basis limit and ωB97M-V's solvation. The separate reactants are the cluster alone, and the etchant with its waters, each at 1 mol/L but for water, which is pure. Every method's barrier is along the path whose top is the lowest found by ωB97M-V, though it may start from a minimum beside that path, and every method's highest free energy is on that same path, which needn't be the lowest by the other methods. These calculations missed their check against measurements. ωB97M-V's barriers are 13 kJ/mol (17%) off on average for molecules in water, and order 49 of 53 clearly different pairs rightly, but its differences are about as far off as the measured ones are large. Against films' etch rates it's 27 kJ/mol (30%) off for Si, Ge and their compounds, and 44 (54%) too low for metals' oxides. It orders only 24 of 35 clear pairs of films rightly, and wrongly makes nitride faster than silica in dilute HF, and Ge slower than Si in H₂O₂."], "members": [{"member": "Si(OH)₃–CH₃", "note": "Associative.", "ωB97M-V": 164.5, "PBE0-D3(BJ)": 168.1, "r²SCAN-D4": 150.5, "LC-ωPBE-D3(BJ)": 174.3, "ωB97M-V in C-PCM": 174.3}, {"member": "Si(OH)₃–CH₂SiH₃", "note": "Dissociative.", "ωB97M-V": 159.6, "PBE0-D3(BJ)": 154.3, "r²SCAN-D4": 137.6, "LC-ωPBE-D3(BJ)": 165.5, "ωB97M-V in C-PCM": 166.4}], "agreement": {"margin": 4.0, "all methods": {"on_each_member's_sign": {"agree": 2, "disagree": 0}, "on_each_pair's_order": {"agree": 1, "disagree": 0}}, "PBE0-D3(BJ) against ωB97M-V": {"on_each_member's_sign": {"agree": 2, "disagree": 0}, "on_each_pair's_order": {"agree": 1, "disagree": 0}, "mean_difference": -0.85, "mean_absolute_difference_as_percent_of_the_mean_size": 2.7, "mean_absolute_difference_in_changes_between_members_as_percent_of_their_mean_size": 181.6}, "r²SCAN-D4 against ωB97M-V": {"on_each_member's_sign": {"agree": 2, "disagree": 0}, "on_each_pair's_order": {"agree": 1, "disagree": 0}, "mean_difference": -18.0, "mean_absolute_difference_as_percent_of_the_mean_size": 11.1, "mean_absolute_difference_in_changes_between_members_as_percent_of_their_mean_size": 163.3}, "LC-ωPBE-D3(BJ) against ωB97M-V": {"on_each_member's_sign": {"agree": 2, "disagree": 0}, "on_each_pair's_order": {"agree": 1, "disagree": 0}, "mean_difference": 7.85, "mean_absolute_difference_as_percent_of_the_mean_size": 4.8, "mean_absolute_difference_in_changes_between_members_as_percent_of_their_mean_size": 79.6}, "ωB97M-V in C-PCM against ωB97M-V": {"on_each_member's_sign": {"agree": 2, "disagree": 0}, "on_each_pair's_order": {"agree": 1, "disagree": 0}, "mean_difference": 8.3, "mean_absolute_difference_as_percent_of_the_mean_size": 5.1, "mean_absolute_difference_in_changes_between_members_as_percent_of_their_mean_size": 61.2}}}, {"quantity": "the path's highest free energy above the separate reactants at 25 °C, in kJ/mol", "methods_and_checks": ["Each cluster is a free molecule, whose name gives the bond that breaks after a dash, or as atoms 1 and 2 of its SMILES, and one step's rate isn't a film's etch rate. The functionals' values are def2-TZVPD single points by PySCF 2.15.1, in SMD water unless another continuum is named, on B3LYP-D4's structures, which a learned potential proposed, and with B3LYP-D4's vibrations. Any CCSD(T) is Psi4 1.11's DLPNO, with MP2's correction to the basis limit and ωB97M-V's solvation. The separate reactants are the cluster alone, and the etchant with its waters, each at 1 mol/L but for water, which is pure. Every method's barrier is along the path whose top is the lowest found by ωB97M-V, though it may start from a minimum beside that path, and every method's highest free energy is on that same path, which needn't be the lowest by the other methods. These calculations missed their check against measurements. ωB97M-V's barriers are 13 kJ/mol (17%) off on average for molecules in water, and order 49 of 53 clearly different pairs rightly, but its differences are about as far off as the measured ones are large. Against films' etch rates it's 27 kJ/mol (30%) off for Si, Ge and their compounds, and 44 (54%) too low for metals' oxides. It orders only 24 of 35 clear pairs of films rightly, and wrongly makes nitride faster than silica in dilute HF, and Ge slower than Si in H₂O₂."], "members": [{"member": "Si(OH)₃–CH₃", "ωB97M-V": 164.5, "PBE0-D3(BJ)": 168.1, "r²SCAN-D4": 150.5, "LC-ωPBE-D3(BJ)": 174.3, "ωB97M-V in C-PCM": 174.3}, {"member": "Si(OH)₃–CH₂SiH₃", "ωB97M-V": 159.6, "PBE0-D3(BJ)": 154.3, "r²SCAN-D4": 137.6, "LC-ωPBE-D3(BJ)": 165.5, "ωB97M-V in C-PCM": 166.4}], "agreement": {"margin": 4.0, "all methods": {"on_each_member's_sign": {"agree": 2, "disagree": 0}, "on_each_pair's_order": {"agree": 1, "disagree": 0}}, "PBE0-D3(BJ) against ωB97M-V": {"on_each_member's_sign": {"agree": 2, "disagree": 0}, "on_each_pair's_order": {"agree": 1, "disagree": 0}, "mean_difference": -0.85, "mean_absolute_difference_as_percent_of_the_mean_size": 2.7, "mean_absolute_difference_in_changes_between_members_as_percent_of_their_mean_size": 181.6}, "r²SCAN-D4 against ωB97M-V": {"on_each_member's_sign": {"agree": 2, "disagree": 0}, "on_each_pair's_order": {"agree": 1, "disagree": 0}, "mean_difference": -18.0, "mean_absolute_difference_as_percent_of_the_mean_size": 11.1, "mean_absolute_difference_in_changes_between_members_as_percent_of_their_mean_size": 163.3}, "LC-ωPBE-D3(BJ) against ωB97M-V": {"on_each_member's_sign": {"agree": 2, "disagree": 0}, "on_each_pair's_order": {"agree": 1, "disagree": 0}, "mean_difference": 7.85, "mean_absolute_difference_as_percent_of_the_mean_size": 4.8, "mean_absolute_difference_in_changes_between_members_as_percent_of_their_mean_size": 79.6}, "ωB97M-V in C-PCM against ωB97M-V": {"on_each_member's_sign": {"agree": 2, "disagree": 0}, "on_each_pair's_order": {"agree": 1, "disagree": 0}, "mean_difference": 8.3, "mean_absolute_difference_as_percent_of_the_mean_size": 5.1, "mean_absolute_difference_in_changes_between_members_as_percent_of_their_mean_size": 61.2}}}, {"quantity": "the free energy of the whole reaction with the neutral reagent, between separate molecules with no explicit water at 25 °C, in kJ/mol", "methods_and_checks": ["Each cluster is a free molecule, whose name gives the bond that breaks after a dash, or as atoms 1 and 2 of its SMILES, and one step's rate isn't a film's etch rate. The functionals' values are def2-TZVPD single points by PySCF 2.15.1, in SMD water unless another continuum is named, on B3LYP-D4's structures, which a learned potential proposed, and with B3LYP-D4's vibrations. Any CCSD(T) is Psi4 1.11's DLPNO, with MP2's correction to the basis limit and ωB97M-V's solvation. The separate reactants are the cluster alone, and the etchant with its waters, each at 1 mol/L but for water, which is pure.", "Against eight measured equilibria, ωB97M-V's net reactions are 28 kJ/mol (109%) too favourable for the four in which HF replaces a borate's OH, and 6 (47%) off on average for the rest.", "Against the NBS tables (Wagman et al., J. Phys. Chem. Ref. Data 11, Suppl. 2, 1982), ωB97M-V in SMD hydrates a lone HF 14 kJ/mol (43%) too weakly, and a water 4 kJ/mol (16%) too strongly, which by itself makes the side with HF too high."], "members": [{"member": "Si(OH)₃–CH₃", "ωB97M-V": -133.4, "PBE0-D3(BJ)": -126.5, "r²SCAN-D4": -139.9, "LC-ωPBE-D3(BJ)": -127.5, "CCSD(T)": -135.2, "ωB97M-V in C-PCM": -139.3}, {"member": "Si(OH)₃–CH₂SiH₃", "ωB97M-V": -129.9, "PBE0-D3(BJ)": -123.0, "r²SCAN-D4": -136.6, "LC-ωPBE-D3(BJ)": -122.5, "CCSD(T)": -131.2, "ωB97M-V in C-PCM": -133.5}], "agreement": {"margin": 4.0, "all methods": {"on_each_member's_sign": {"agree": 2, "disagree": 0}, "on_each_pair's_order": {"agree": 0, "disagree": 0, "too_close_to_tell": 1}}, "PBE0-D3(BJ) against ωB97M-V": {"on_each_member's_sign": {"agree": 2, "disagree": 0}, "on_each_pair's_order": {"agree": 0, "disagree": 0, "too_close_to_tell": 1}, "mean_difference": 6.9, "mean_absolute_difference_as_percent_of_the_mean_size": 5.2, "mean_absolute_difference_in_changes_between_members_as_percent_of_their_mean_size": null}, "r²SCAN-D4 against ωB97M-V": {"on_each_member's_sign": {"agree": 2, "disagree": 0}, "on_each_pair's_order": {"agree": 0, "disagree": 0, "too_close_to_tell": 1}, "mean_difference": -6.6, "mean_absolute_difference_as_percent_of_the_mean_size": 5.0, "mean_absolute_difference_in_changes_between_members_as_percent_of_their_mean_size": null}, "LC-ωPBE-D3(BJ) against ωB97M-V": {"on_each_member's_sign": {"agree": 2, "disagree": 0}, "on_each_pair's_order": {"agree": 0, "disagree": 0, "too_close_to_tell": 1}, "mean_difference": 6.65, "mean_absolute_difference_as_percent_of_the_mean_size": 5.1, "mean_absolute_difference_in_changes_between_members_as_percent_of_their_mean_size": null}, "CCSD(T) against ωB97M-V": {"on_each_member's_sign": {"agree": 2, "disagree": 0}, "on_each_pair's_order": {"agree": 0, "disagree": 0, "too_close_to_tell": 1}, "mean_difference": -1.55, "mean_absolute_difference_as_percent_of_the_mean_size": 1.2, "mean_absolute_difference_in_changes_between_members_as_percent_of_their_mean_size": null}, "ωB97M-V in C-PCM against ωB97M-V": {"on_each_member's_sign": {"agree": 2, "disagree": 0}, "on_each_pair's_order": {"agree": 0, "disagree": 0, "too_close_to_tell": 1}, "mean_difference": -4.75, "mean_absolute_difference_as_percent_of_the_mean_size": 3.6, "mean_absolute_difference_in_changes_between_members_as_percent_of_their_mean_size": null}}}]}